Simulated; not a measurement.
{"formula": "Na3Sc2PuSe6", "space_group": "C2/m", "property": "relaxed structure and formation energy", "method": {"name": "r²SCAN", "program": "dft", "known_error": "On compounds of Pa to Cm in our tests, with or without rVV10, it missed over 50 measured formation enthalpies by 0.07 to 0.08 eV per atom and 147 volumes by 2.2% on average."}, "notes": ["A learned potential took the relaxation's first steps, and DFT finished it. No distortion of lower symmetry was looked for, except any that an order of spins or orbitals brings, so the crystal may be unstable against one.", "The values with spin–orbit coupling rest on a further run, with no atom moved and the spins started along c. All the others leave it out. With Pa to Cm we haven't tested the coupling's effect on the formation energy against measurement, and it can differ much between functionals and between programs.", "The hull is built from a list of measured and predicted phases of these elements, in the same method. Most of those were relaxed by a learned potential and then loosely by DFT, which in a few left the potential's cell as it was.", "In our tests the cohesive energies of 22 transition metals missed by 0.4 eV per atom on average, and a compound carries its elements' errors in proportion.", "In our tests the cohesive energies of Th to Cm missed by up to 1 eV per atom.", "The density takes Pu's mass number as 244.", "A label such as Na1 counts that element's sites, in the structure's order.", "Our list of phases has no other structure of this formula, so none was compared.", "A partly filled 5f shell has several states in r²SCAN, and a calculation can end in one that is up to 0.1 eV per atom above the lowest, with another gap and another ranking of the magnetic orders.", "The moments on plutonium are the spins alone, without the orbital moment, which opposes the spin and is usually as large or larger. The real moments on plutonium, and their order, may be quite different, or they may vanish. With five 5f electrons plutonium's real moment is about 1 μB at most, and with six it is zero, so a larger spin here doesn't mean a larger real moment.", "Plutonium has no stable isotope, so this crystal is radioactive.", "r²SCAN can choose the wrong magnetic order, or give one to a crystal that really has none."], "caution": "Some of these results are doubtful; see the notes after them.", "values": {"formation_energy_eV_per_atom": -1.818, "energy_above_hull_meV_per_atom": 11, "cohesive_energy_eV_per_atom": 4.29, "band_gap_eV": 0.87, "gap_is_direct": false, "least_direct_gap_eV": 0.95, "density_g_per_cm3": 4.99, "volume_Å3_per_atom": 24.32, "magnetic_order": "ferromagnetic", "kind_of_order_is_decided_in_this_method": false, "net_moment_μB_per_formula_unit": 5.0, "formation_energy_with_spin_orbit_eV_per_atom": -1.809, "band_gap_with_spin_orbit_eV": 0.8, "dimensions_of_bonding": 3, "is_polar": false, "nearest_neighbours_Å": {"Sc–Se": 2.74, "Pu–Se": 2.9, "Na–Se": 2.92}, "neighbours": {"Na1": "6 Se (2 at 2.92 and 4 at 3.06 Å) [NaSe₆ octahedron, angles 82 to 98°]", "Na2": "6 Se (2 at 2.94, 2 at 3.03 and 2 at 3.06 Å) [NaSe₆ octahedron, angles 82 to 98°]", "Sc": "6 Se (2 at 2.74, 2 at 2.75 and 2 at 2.76 Å) [ScSe₆ octahedron, angles 85 to 92°]", "Pu": "6 Se at 2.90 Å [PuSe₆ octahedron, angles 85 to 95°]", "Se1": "2 Sc at 2.76 Å, 1 Pu at 2.90 Å and 3 Na (1 at 2.92 and 2 at 3.03 Å)", "Se2": "2 Sc at 2.74 and 2.75 Å, 1 Pu at 2.90 Å and 3 Na (1 at 2.94 and 2 at 3.06 Å)"}, "shortest_distances_of_other_pairs_Å": {"Na–Na": 3.96}, "lowest_mixture_of_other_formulas": [{"formula": "NaScSe2", "space_group": "R-3m", "share_of_atoms": 0.667, "formation_energy_eV_per_atom": -1.843, "structure_is_by_analogy": true}, {"formula": "NaPuSe2", "space_group": "R-3m", "share_of_atoms": 0.333, "formation_energy_eV_per_atom": -1.799, "structure_is_by_analogy": true}], "energy_above_that_mixture_meV_per_atom": 11}, "structure": {"cell": {"a": 6.977, "b": 12.16, "c": 7.271, "beta": 108.89}, "sites": [["Na", "2a", 0, 0, 0], ["Na", "4g", 0, 0.337, 0], ["Sc", "4h", 0, 0.1674, 0.5], ["Pu", "2d", 0, 0.5, 0.5], ["Se", "4i", 0.2242, 0, 0.724], ["Se", "8j", 0.2499, 0.3244, 0.7238]], "relaxed_in": "r²SCAN", "before_relaxation": {"source": "a calculated one from the Alexandria database", "space_group": "C2/m", "cell": {"a": 7.002, "b": 12.134, "c": 7.332, "beta": 108.66}, "sites": [["Na", "2a", 0, 0, 0], ["Na", "4g", 0, 0.3364, 0], ["Sc", "4h", 0, 0.1671, 0.5], ["Pu", "2d", 0, 0.5, 0.5], ["Se", "4i", 0.2258, 0, 0.7224], ["Se", "8j", 0.2485, 0.3258, 0.7222]]}}, "notes_on_the_results": {"notes": ["Through its 6 Se, each Na shares edges with 6 Na, 4 Sc and 2 Pu, and corners with 4 Sc and 2 Pu. Through its 6 Se, Sc shares edges with 6 Na, 3 Sc and 3 Pu, and corners with 6 Na. Through its 6 Se, Pu shares edges with 6 Na and 6 Sc, and corners with 6 Na.", "The formation energy is relative to bcc Na, hcp Sc (ferromagnetic in r²SCAN, unlike the real metal; the moments lower that metal by about 40 meV per Sc atom), distorted δ-Pu (not its usual form, antiferromagnetic in r²SCAN, unlike the real metal) and trigonal Se.", "The magnetic order is undecided, since the lowest states are too close to rank with confidence.", "The gap depends on the order: in r²SCAN and on the same k-points, another state, with opposed spins and no net moment, has a gap that is 0.10 eV wider.", "The band gap is indirect, from Γ to the zone-boundary point k = (0, 1, 0.5). Both edges of the gap belong to the majority spin. The least direct gap within one spin lies at the zone-boundary point k = (0, 1, 0.5). r²SCAN puts the filled 5f levels of plutonium too high and the empty ones too low, so the real gap may be much wider than r²SCAN's. Here k is in the reciprocal axes of the conventional cell."]}, "run_times": {"relaxation_and_ground_state": ["The learned potential PET-OMat, first guess at the structure, which DFT may not use (12 atoms): 9 s on 4 vCPUs (AMD EPYC).", "r²SCAN single point (12 atoms, 36 k-points, spin-polarised): 50 s on 4 vCPUs (AMD EPYC).", "r²SCAN single point, 15 runs (spin-polarised): from 27 s (12 atoms, 80 k-points, light settings) to 20 min (24 atoms, 90 k-points) on 16 vCPUs, summing to 34 min.", "r²SCAN relaxation, 2 runs (spin-polarised): 1.9 min (12 atoms, 80 k-points, 5 steps) and 5.4 min (24 atoms, 40 k-points, 4 steps) on 16 vCPUs (Intel Xeon).", "r²SCAN single point with band energies, 2 runs (12 atoms, 180 k-points, spin-polarised): 63 s (bands at 21 k-points) and 2.4 min (bands at 151 k-points) on 16 vCPUs (Intel Xeon).", "r²SCAN single point with band energies (12 atoms, 36 k-points, bands at 14 k-points, spin-polarised): 84 s on 4 vCPUs (Intel Xeon).", "r²SCAN+SOC single point with band energies (12 atoms, 36 k-points, bands at 14 k-points): 4.7 min on 16 vCPUs (Intel Xeon).", "Together these used 13 vCPU-hours."]}}